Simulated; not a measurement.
{"formula": "Zr4Co3Ru", "space_group": "Pmmm", "property": "Mössbauer parameters", "of": {"nucleus": "99Ru"}, "method": {"name": "r²SCAN", "program": "dft", "known_error": "In our tests its isomer shifts missed 11 measured ones by 0.06 mm/s on average, of a range of 1.9."}, "notes": ["The parameters are for atoms at rest. Velocities are for the γ ray of 89.4 keV. The coupling is eQVzz, for the excited level's tabulated quadrupole moment Q of +231 mb (Stone, IAEA, INDC(NDS)-0833, 2021).", "The hyperfine field rests on the calculated magnetic order, leaves out its orbital and dipolar parts, which can be as large, and isn't given as a value. In our tests on two oxides, with parallel spins, it was 0.9 and 2.9 times the measured one.", "The isomer shift is against Ru metal, from the density at the nucleus by a straight line that is fitted to the measured shifts of 11 sites. Four of those are complex ions, which we calculated in salts of our own choice. We haven't compared this nucleus's calculated couplings with measured ones.", "The gradients are those of the magnetic state, whose order, uneven filling of the orbitals or slight distortion can give a site a gradient or an asymmetry that the structure's symmetry forbids.", "The remaining notes are on the crystal's structure and ground state.", "r²SCAN puts the magnetic metals Cr, Fe and Co too low in energy beside many of their compounds, so one that has been made can seem unstable, most of all where that element is among its competing phases.", "r²SCAN can give a metal moments that are too large, or that the real one lacks, and can choose the wrong order."], "caution": "Some of these results are doubtful; see the notes after them.", "structure": {"cell": {"a": 3.214, "b": 4.564, "c": 9.134}, "sites": [["Zr", "1a", 0, 0, 0], ["Zr", "1c", 0, 0, 0.5], ["Zr", "2r", 0, 0.5, 0.2471], ["Co", "1f", 0.5, 0.5, 0], ["Co", "2s", 0.5, 0, 0.2488], ["Ru", "1h", 0.5, 0.5, 0.5]], "relaxed_in": "r²SCAN", "starting_structure": "a calculated one from the Alexandria database"}, "values": {"sites": {"Ru": {"isomer_shift_mm_per_s": 0.11, "quadrupole_coupling_mm_per_s": -0.12, "Vzz_1e21_V_per_m2": -1.5, "asymmetry": 0.43, "Vzz_axis": "along c", "contact_hyperfine_field_T": null}}}, "ground_state": {"method": "r²SCAN", "program": "dft", "energy_above_hull_meV_per_atom": 8, "magnetic_order": "ferromagnetic"}, "notes_on_the_results": {"notes": ["At Ru, a coarser mesh of k-points changes the quadrupole coupling by 0.01 mm/s.", "At Ru the calculation gives a contact hyperfine field of +13.3 T, counted as positive along the crystal's net spin moment.", "By Löwdin's projections, Ru's d orbitals hold 7.43 electrons, and dxy + dx²−y² − (dxz + dyz)/2 − dz² is −0.01, with z along the axis of Vzz. These counts move charge from anions to cations, so they compare only between sites with like neighbours, and to about 0.03 electron. A positive imbalance makes Vzz more positive, but uneven p orbitals, which aren't counted, often outweigh it."]}, "run_times": {"this_property": ["r²SCAN single point with electric field gradients, 2 runs (8 atoms, spin-polarised): 60 s (1,400 k-points) and 2.1 min (2,940 k-points) on 16 vCPUs (AMD EPYC).", "r²SCAN single point (8 atoms, 672 k-points, spin-polarised): 41 s on 16 vCPUs (AMD EPYC).", "Together these used 61 vCPU-minutes."]}}